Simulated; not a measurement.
{"formula": "RbAcTiSe4", "space_group": "P2_1/m", "property": "relaxed structure and formation energy", "method": {"name": "r²SCAN+rVV10", "program": "dft", "known_error": "On compounds with a large volume per atom in our tests, it missed measured formation enthalpies by 0.06 eV per atom and volumes by 1.7% on average."}, "notes": ["A learned potential took the relaxation's first steps, and DFT finished it. No distortion of lower symmetry was looked for, except any that an order of spins or orbitals brings, so the crystal may be unstable against one.", "The values with spin–orbit coupling rest on a further run, with no atom moved. All the others leave it out.", "The hull is built from a list of measured and predicted phases of these elements, in the same method. Most of those were relaxed by a learned potential and then loosely by DFT, which in a few left the potential's cell as it was.", "In our tests the cohesive energies of 22 transition metals missed by 0.4 eV per atom on average, and a compound carries its elements' errors in proportion.", "A label such as Se1 counts that element's sites, in the structure's order.", "The formation energy is relative to bcc Rb, fcc Ac, ω-Ti (lower in r²SCAN+rVV10 than its usual form) and trigonal Se.", "Our list of phases has no other structure of this formula, so none was compared.", "Actinium has no stable isotope, so this crystal is radioactive.", "The gap in r²SCAN+rVV10 is typically 20 to 30% too narrow, by our tests."], "structure": {"cell": {"a": 7.167, "b": 7.019, "c": 9.36, "beta": 108.32}, "sites": [["Rb", "2e", 0.2214, 0.25, 0.4325], ["Ac", "2e", 0.2686, 0.25, 0.9489], ["Ti", "2e", 0.7082, 0.25, 0.8092], ["Se", "2e", 0.8986, 0.25, 0.0676], ["Se", "2e", 0.9104, 0.25, 0.6531], ["Se", "4f", 0.485, 0.5095, 0.769]], "relaxed_in": "r²SCAN+rVV10", "before_relaxation": {"source": "a calculated one from the Alexandria database", "space_group": "P2_1/m", "cell": {"a": 7.26, "b": 7.109, "c": 9.62, "beta": 107.57}, "sites": [["Rb", "2e", 0.2214, 0.25, 0.4334], ["Ac", "2e", 0.2701, 0.25, 0.9499], ["Ti", "2e", 0.7146, 0.25, 0.8176], ["Se", "2e", 0.9032, 0.25, 0.0677], ["Se", "2e", 0.9174, 0.25, 0.6641], ["Se", "4f", 0.4921, 0.5083, 0.7784]]}}, "values": {"formation_energy_eV_per_atom": -1.763, "energy_above_hull_meV_per_atom": 2, "cohesive_energy_eV_per_atom": 4.68, "band_gap_eV": 2.08, "gap_is_direct": false, "least_direct_gap_eV": 2.12, "density_g_per_cm3": 5.02, "volume_Å3_per_atom": 31.93, "magnetic_order": "none", "formation_energy_with_spin_orbit_eV_per_atom": -1.761, "band_gap_with_spin_orbit_eV": 2.07, "least_direct_gap_with_spin_orbit_eV": 2.11, "dimensions_of_bonding": 3, "is_polar": false, "nearest_neighbours_Å": {"Ti–Se": 2.36, "Ac–Se": 3.13, "Rb–Se": 3.47}, "neighbours": {"Rb": "8 Se at 3.47 to 3.66 Å", "Ac": "8 Se (6 at 3.13 to 3.19 and 2 at 3.70 Å) and 2 Ti at 3.77 and 3.81 Å [1 more Se at 4.30 Å]", "Ti": "4 Se (1 at 2.36 and 3 at 2.37 Å) and 2 Ac at 3.77 and 3.81 Å [TiSe₄ tetrahedron, angles 100 to 115°]", "Se1": "1 Ti at 2.37 Å, 3 Ac (1 at 3.18 and 2 at 3.70 Å) and 1 Rb at 3.47 Å", "Se2": "1 Ti at 2.36 Å, 1 Ac at 3.13 Å and 3 Rb (1 at 3.48 and 2 at 3.66 Å)", "Se3": "1 Ti at 2.37 Å, 2 Ac at 3.16 and 3.19 Å and 2 Rb at 3.61 and 3.65 Å"}, "lowest_mixture_of_other_formulas": [{"formula": "RbAc5Se8", "space_group": "I-4", "share_of_atoms": 0.4, "formation_energy_eV_per_atom": -2.32, "structure_is_from": "Alexandria"}, {"formula": "Rb2TiSe3", "space_group": "C2/c", "share_of_atoms": 0.343, "formation_energy_eV_per_atom": -1.464, "structure_is_from": "Alexandria"}, {"formula": "TiSe2", "space_group": "P-3m1", "share_of_atoms": 0.257, "formation_energy_eV_per_atom": -1.304, "structure_is_from": "the Materials Project"}], "energy_above_that_mixture_meV_per_atom": 2}, "notes_on_the_results": {"notes": ["Through its 8 Se, Ac shares edges with 4 Ac and 4 Ti, and corners with 2 Ac. Through its 4 Se, Ti shares edges with 4 Ac. That count leaves out Rb.", "The relaxed crystal is itself among the listed phases, one from Alexandria.", "No moments survive from a start with parallel spins.", "The band gap is indirect, from a point near k = (0.35, 0, 0.34) to Γ. The least direct gap lies at a point near k = (0.31, 0, 0.08). Here k is in the reciprocal axes of the conventional cell."]}, "run_times": {"relaxation_and_ground_state": ["The learned potential PET-MAD, first guess at the structure, which DFT may not use (14 atoms): 16 s on 4 vCPUs (AMD EPYC).", "r²SCAN+rVV10 single point, 2 runs (14 atoms): 68 s (18 k-points) and 3.2 min (24 k-points, spin-polarised) on 4 vCPUs (Intel Xeon).", "r²SCAN+rVV10 single point (14 atoms, 90 k-points): 33 s on 16 vCPUs (Intel Xeon).", "r²SCAN+rVV10 relaxation (14 atoms, 24 k-points, 7 steps): 1.7 min on 16 vCPUs (Intel Xeon).", "r²SCAN+rVV10 single point with band energies, 3 runs (14 atoms, 24 k-points): from 31 s (bands at 76 k-points) to 34 s (bands at 40 k-points) on 16 vCPUs (Intel Xeon), summing to 96 s.", "r²SCAN+rVV10+SOC single point with band energies (14 atoms, 18 k-points, bands at 13 k-points): 2.3 min on 16 vCPUs (Intel Xeon).", "Together these used 1.9 vCPU-hours."]}}